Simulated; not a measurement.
{"formula": "BaAl2Ge2", "space_group": "I4/mmm", "property": "optical response and colour of a metal", "method": {"name": "r²SCAN", "program": "dft", "known_error": "In our tests on 21 metals, its reflectance near 633 nm missed the measured one by 4 percentage points in the median, but by 19 to 28 in copper, TiN and AuAl₂, and in an earlier test by 38 in VN."}, "notes": ["The spectrum is that of independent particles, without local fields or spin–orbit coupling. The free electrons' damping isn't calculated, but taken as 0.1 eV. The transitions between bands are smeared by 0.1 eV, and their lifetimes, which would smooth peaks and dips, are left out.", "A reflectance is a flat surface's at normal incidence, and the colour is that of its mirror reflection in daylight. They and ε are means over polarisations. The film is free-standing and has that mean ε, and the sunlight is AM1.5G. The sphere is far smaller than the wavelength, and a value for a range is a mean over photon energy. The dip is the lowest clear local minimum from 390 to 750 nm, and its place is only rough.", "The lowest plasmon is taken as the first energy at which ε₁ rises through zero with an ε₂ under 2, or under 5 if that zero is sharp. The strongest peak of energy loss can lie far higher. Over 8 eV ε₁ often grazes zero, so the plasmon can be many eV wide, and another zero could have counted. Its energy hasn't been tested against measurement.", "The remaining notes are on the crystal's structure and ground state.", "A crystal with this formula and space group has been made, but this one began from another, predicted structure, and needn't have the same arrangement of atoms."], "structure": {"cell": {"a": 4.768, "c": 10.244}, "sites": [["Ba", "2a", 0, 0, 0], ["Al", "4e", 0, 0, 0.3682], ["Ge", "4d", 0, 0.5, 0.25]], "relaxed_in": "r²SCAN", "starting_structure": "a calculated one from the Alexandria database"}, "values": {"unscreened_plasma_energy_of_free_electrons_eV": 6.3, "least_unscreened_plasma_energy_over_polarisations_eV": 1.86, "polarisation_of_plasmon_and_onset": "across c", "lowest_plasmon_eV": 12.6, "interband_onset_eV": null, "reflectance_percent": {"450 nm": 53, "550 nm": 54, "633 nm": 54, "650 nm": 54}, "permittivity_at_633_nm": {"ε1": 3.1, "ε2": 19}, "dip_in_reflectance": {"wavelength_nm": 490, "reflectance_percent": 53}, "interband_ε2": {"0.5 eV": 27, "0.75 eV": 9.8, "1 eV": 6.7, "1.25 eV": 5.5, "1.5 eV": 11, "2 eV": 18, "3 eV": 18, "5 eV": 6.0}, "colour_CIELAB": {"L*": 78, "a*": 0, "b*": 0, "C*": 1}, "sunlight_absorbed_by_an_opaque_piece_percent": 38, "daylight_through_a_10_nm_film_percent": 23, "width_of_hyperbolic_range_eV": 0.9, "absorption_of_a_small_sphere_in_water_um2_per_um3": {"400 to 700 nm": 14, "700 to 1350 nm": 4.6}, "mean_interband_ε2_from_800_to_2500_nm": 9.4}, "ground_state": {"method": "r²SCAN", "program": "dft", "energy_above_hull_meV_per_atom": 106, "magnetic_order": "none"}, "notes_on_the_results": {"notes": ["The free electrons' plasma energy is 6.30 eV (7.6 across c and 1.9 along c). The plasmon is given for light polarised across c, where the crystal conducts best. With the transitions between bands, the lowest plasmon lies at 12.60 eV, where that polarisation's ε₁ rises through zero and ε₂, with the free electrons' part, is 0.38.", "Up to 8 eV, the mean ε₂ of the transitions between bands has a local peak of 19 at 2.2 eV. For light polarised across c, the ε₂ of the transitions between bands is already over 1 at 0.3 eV, the lowest energy that is looked at, so no onset is given. A clear window, in which it stays under 1 just above the plasmon, is looked for only where the plasmon lies under 5 eV.", "At 633 nm, by axis, ε is −3.7 + 16i across c and 17 + 26i along c.", "The absorption of a small sphere of it in water has no strong, clear peak between 0.5 and 5 eV, but rises to 73 μm² per μm³ by 5 eV. The sphere's plasmon needs ε₁ near −3.5 and a small ε₂.", "From 0.63 eV to 1.53 eV the crystal is hyperbolic: ε₁ is negative for one polarisation and positive for another, and in both larger in size than ε₂. The loss matters least at 1.09 eV, where ε is −41 + 11i across c and 19 + 5.0i along c. Its lower end is set by the positive ε₁, and just beyond it ε is 8.5 + 8.9i along c. Its upper end is set by the negative ε₁, and just beyond it ε is −9.7 + 10i across c.", "The remaining notes are on the crystal's structure and ground state.", "The crystal lies 106 meV per atom above another structure of this formula, a measured one (COD 1532737) in space group Pnma."]}, "run_times": {"this_property": ["r²SCAN single point with independent-particle optics (5 atoms, 600 k-points, 62 bands, k·p interpolation between the k-points): 48 s on 4 vCPUs (Intel Xeon)."]}}